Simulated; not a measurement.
{"step": "IrCl(CO)3* + Zn* → Ir(CO)3* + ZnCl*", "covered_by": "Zn*, 16 in the cell, or 15.5 a nm²", "face": "Ir(111)", "about": "Part of a network of reactions for the thermal atomic layer deposition of Ir on itself. The slab was cut from the crystal at rev-vdW-DF2's lattice (a = 3.859 Å), and is 11.1 Å thick, with its lowest 67% of atoms held. In rev-vdW-DF2's tests of this slab with Cl, CO and an adatom, a finer k-mesh than the energies' moved an energy of adsorption by up to 0.02 eV (1.0%), a wider cell (where the site was the same) by 0.05 eV (2.3%), and more held layers by 0.06 eV (2.9%), where the percentages are of those energies' mean size.", "method": "Plane-wave PAW DFT in our DFT code. rev-vdW-DF2 made the structures and vibrations, from starts that learned potentials proposed, and r²SCAN+rVV10, optB88-vdW and RPBE are single points on those structures. optB88-vdW is close kin to rev-vdW-DF2, so their agreement shows little. RPBE has no dispersion, so it binds large fragments too weakly, to the slab and to each other. A star marks what is adsorbed. Energies are electronic, with no zero-point energy unless they say so. PET-MAD ran with D3 dispersion. The slab is Ir96, with its lowest 64 atoms held, in a cell of 1.03 nm² by 32.5 Å, with a dipole correction. Its k-mesh is 2×2 shifted for structures and 3×3 shifted for energies, which are extrapolated from a Gaussian smearing of 0.2 eV. Each energy had a search for lower electronic states. rev-vdW-DF2's also tested for a magnet, and the other methods have spin only where it found one. In a bond or a structure the slab's atoms are marked (s) and the layer's (l), and z is from the slab's highest atom under the layer alone. Atoms count as bonded within 1.22 times the sum of their covalent radii plus 0.1 Å, and hollows of different stacking aren't told apart. Wavenumbers are with the slab held still, so by the reduced mass the stretch of a bond to one of its atoms is too low, by up to about half where that atom is much the lighter. The layer is held still too, so the stretch of a heavy atom's bond to one of its light atoms can be several times too low. The layer serves as the surface. Its atoms stay near their places in the lowest arrangement found in which all touch the slab, and none of the slab's moves by over about 1.8 Å. Each energy is taken against that layer alone. Whatever the equation names is added to the whole layer. Whether such a layer would form, or last at a process's temperature, isn't tested here. Each reactant and product is at its lowest found, in a cell of its own with the whole layer. But IrCl(CO)3* was sought by landing the free molecule, so a lower form may lie behind a barrier. A path may pass through such a form, and the values still count from the given one.", "the_layer_alone_in_rev-vdW-DF2": {"copies_by_their_bonds": {"Zn to 3 Ir": 16}, "contacts_of_bonding_length_between_copies": {"Zn–Zn": 48}}, "search": "The learned potential PET-MAD began 18 scans and 40 guesses with the bonds half made, and refined the lowest. DFT tried 1 of its lowest paths, and a lower one may exist. Moves between sites are taken to be faster than the step.", "known_errors": ["Against 15 barriers of small molecules on Ru, Rh, Ir and NiAl, derived from measurements (three are those of functionals that match molecular beams, one of them RPBE), the mean absolute error was 0.41 eV (46% of the mean size) in rev-vdW-DF2, 0.50 (55%) in r²SCAN+rVV10, 0.35 (39%) in optB88-vdW and 0.16 (18%) in RPBE. On average rev-vdW-DF2 put the 7 from the gas 0.56 eV (77%) too low, the 5 splittings on the surface 0.29 eV (31%) too low and the 3 recombinations 0.28 eV (22%) too high. In rev-vdW-DF2, 29 differences between them of over 0.2 eV (0.87 on average) were 58% off, and 86% had the right sign. So rev-vdW-DF2 missed our pass mark (0.2 eV and 25%, with differences under 50% off and 85% right in sign). RPBE met it. Trends between faces are barely tested. No measured case had a halogen, a precursor or a large ligand, or was on Mo or a silicide.", "In all 26 whole reactions that were checked against tabulated enthalpies (of metal halides, carbonyls and RuO₄), all four methods put the way from the gaseous precursor to the film too far uphill, by a mean 1.6 to 1.9 eV a molecule (47% to 57% of the mean size). Their spread doesn't show this error, and how it's shared among the steps is unknown.", "That check is of clean faces. Among spectators only two values were checked, water's binding among O on Ru and CO's barrier to burning among O on Rh (with 0.44 of a layer, against the measured 0.5), and the mean absolute error was 0.18 eV (20% of the mean size) in rev-vdW-DF2, 0.33 (37%) in r²SCAN+rVV10, 0.18 (21%) in optB88-vdW and 0.27 (30%) in RPBE. These are too few for a pass.", "A lower arrangement may exist. A fragment that is no step's reactant has seldom had such a start.", "Of 161 random states and tops on covered faces, a search twice as long from another seed found one lower by over 0.1 eV for 29 (18%), by 1.12 eV at most, and only a higher one for 25. It found one for 1 of the 2 that had none.", "In 14 random cases with no spin in the narrower cells, VASP's r²SCAN+rVV10 gave the saddles' heights over their two ends within 0.008 eV of this program's on average (1.0% of their mean size), and 0.04 eV at worst."], "outcome": "The top is a saddle that was converged on DFT's forces, with a negative curvature along its mode. DFT relaxations from its two sides gave the structures before and after it. Those could stop at 0.05 eV/Å, so either may be a shelf and no true minimum. It's the highest point of a path of several stages, not all of which DFT followed.", "top_above_the_reactants_eV": {"covered": {"rev-vdW-DF2": 0.14, "r²SCAN+rVV10": 0.25, "optB88-vdW": 0.1, "RPBE": -0.64, "range": "0.89 eV, 315% of their mean size (0.15 eV without RPBE)"}, "clean": {"rev-vdW-DF2": -0.15, "r²SCAN+rVV10": -0.16, "optB88-vdW": -0.15, "RPBE": -0.2}}, "rates": {"about": "By transition-state theory, at kT/h over the highest in free energy of the top and the two sides, with no tunnelling, diffusion or count of equivalent paths. Where two fragments meet, a constant is per site, and is to be multiplied by both coverages. The adsorbate's atoms vibrate harmonically on a rigid slab, with imaginary modes and those under 50 cm⁻¹ raised to that, which understates the entropy of what is loosely bound. They leave out the layer's own vibrations and the entropy of its arrangements. The products apart have no energy here, so no rise to them is counted.", "°C": [200, 300, 400], "forward": {"rev-vdW-DF2_zero_point_change_to_the_top_eV": 0.02, "rev-vdW-DF2_prefactor_over_the_top_at_300_°C_per_s": "2.2e+12", "log10_rate_constant_per_s": {"rev-vdW-DF2": [10.7, 10.9, 11.1], "r²SCAN+rVV10": [9.5, 10.0, 10.3], "optB88-vdW": [11.1, 11.3, 11.4], "RPBE": [13.0, 13.1, 13.1], "range": [3.5, 3.1, 2.8], "range_without_RPBE": [1.6, 1.3, 1.1]}}}, "in_rev-vdW-DF2": {"apart": {"IrCl(CO)3*": "Ir to 2 Zn; Cl to 1 Zn", "Zn*": "Zn to 3 Zn"}, "along_the_path": {"before": {"eV_against_the_top_on_the_structures_mesh": -0.01, "parting_Ir1–Cl8_Å": 2.36, "forming_Cl8–Zn9_Å": 3.35, "bonded": "Zn to 3 Zn"}, "top": {"eV_against_the_top_on_the_structures_mesh": 0.0, "parting_Ir1–Cl8_Å": 2.39, "forming_Cl8–Zn9_Å": 2.87, "bonded": "Zn to 3 Zn"}, "after": {"eV_against_the_top_on_the_structures_mesh": -0.05, "parting_Ir1–Cl8_Å": 2.44, "forming_Cl8–Zn9_Å": 2.34, "bonded": "Zn to 3 Zn"}}, "at_the_top": {"bonds_to_the_slab_Å": {"Zn9–Zn(l)": [2.56, 2.57, 2.58]}, "own_bonds_Å": {"Ir1–C2": 1.86, "C2–O3": 1.15, "Ir1–C4": 1.93, "C4–O5": 1.15, "Ir1–C6": 1.94, "C6–O7": 1.15, "Ir1–Cl8": 2.39, "Ir1–Zn9": 2.51}, "bader_charge_e": -0.03, "bader_charges_e": {"Ir1": 0.55, "C2": 0.97, "O3": -1.09, "C4": 0.97, "O5": -1.07, "C6": 0.96, "O7": -1.08, "Cl8": -0.49, "Zn9": 0.26}, "work_function_eV": {"the_layer_alone": 4.69, "with_it": 4.77}, "wavenumbers_cm-1": "22i 6 8 19 32 35 51 63 69 80 89 96 102 208 315 391 395 408 412 485 513 517 564 567 2008 2015 2066", "structure_Å": "Ir1 0.00 0.00 6.50; C2 1.71 0.72 6.33; O3 2.77 1.16 6.20; C4 0.68 -1.75 6.97; O5 1.05 -2.80 7.24; C6 -0.84 1.74 6.41; O7 -1.37 2.76 6.34; Cl8 -2.19 -0.95 6.51; Zn9 -0.61 -0.62 4.14; Zn(l) -0.63 1.04 2.16; Zn(l) 0.81 -1.46 2.17; Zn(l) -2.03 -1.43 2.17"}}, "notes": ["The equation's Zn* is a further atom on the whole layer, which is often bound more weakly than the layer's own, and its coverage isn't the layer's. Handing the same piece to the layer's own atoms is another step, the plain splitting.", "IrCl(CO)3* is bound differently on the clean face (Ir to 3 Ir; C to 1 Ir (×2); Cl to 1 Ir), so the two faces' values are of unlike states.", "IrCl(CO)3* is taken as it lands from the gas, with no full bond from its Ir to the slab. A form with one may be much lower, and may be the one in which it lands on another face.", "The two faces' tops are bound in unlike ways, so their difference includes a change of path.", "Where a top lies below the reactants or the products, the barrier is only the rise to the higher of those."], "doubts": ["Some of these results are doubtful; see the notes after them."], "notes_on_the_results": {"doubts": ["On PET-MAD 79 of 112 starts of IrCl(CO)3* broke up, so it may split as it lands. Its state is only the lowest that stayed whole.", "On PET-MAD 22 of 64 starts of IrCl(CO)3* on the clean face broke up, so it may split as it lands. Its state is only the lowest that stayed whole.", "Past the top the new bond has formed, but the products are still joined. DFT didn't follow the rest of the way, so the barrier may be too low."]}, "run_times": ["a search for a fragment's layers with the learned potential PET-MAD (118 atoms): 1,803 s on 16 vCPUs (AMD EPYC).", "anneals by molecular dynamics, and relaxations with a learned potential, and not DFT (112 atoms): 116 s on one shared H100.", "relaxations with a learned potential, and not DFT (112 atoms): 1 s on one shared H100.", "rev-vdW-DF2 relaxation of a slab in our DFT code, 2 runs (112 atoms): 71 to 82 s each on 16 vCPUs (AMD EPYC).", "rev-vdW-DF2 single point on a slab in our DFT code, with a search for lower electronic states, 4 runs (112 to 121 atoms): 99 to 1,274 s each on 16 vCPUs (AMD EPYC, Intel Xeon).", "a search for a fragment's poses with the learned potential PET-MAD (120 atoms): 1,700 s on 16 vCPUs (Intel Xeon).", "a search for a step's saddles with the learned potential PET-MAD (121 atoms): 4,581 s on 16 vCPUs (Intel Xeon).", "rev-vdW-DF2 search for a saddle and its ends in our DFT code, with the learned potential PET-MAD choosing the steps (121 atoms): 1,741 s on 16 vCPUs (AMD EPYC).", "r²SCAN+rVV10 single point on a slab in our DFT code, with a search for lower electronic states, 2 runs (112 to 121 atoms): 733 to 884 s each on 16 vCPUs (Intel Xeon).", "optB88-vdW single point on a slab in our DFT code, with a search for lower electronic states, 2 runs (112 to 121 atoms): 145 to 196 s each on 16 vCPUs (Intel Xeon).", "RPBE single point on a slab in our DFT code, with a search for lower electronic states, 2 runs (112 to 121 atoms): 98 to 120 s each on 16 vCPUs (AMD EPYC, Intel Xeon).", "rev-vdW-DF2 force constants of an adsorbate by finite differences in our DFT code, 2 runs (121 atoms): 1,436 to 1,615 s each on 16 vCPUs (AMD EPYC, Intel Xeon)."]}